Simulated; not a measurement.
{"formula": "Sr2YWO6", "space_group": "P2_1/c", "property": "a calculation that gave no result", "of": {"calculation": "magnetocrystalline anisotropy", "settings": {"functional": "r2SCAN", "self-consistent": false}}, "method": {"name": "magnetocrystalline anisotropy, for the crystal as relaxed in r²SCAN+U (U = 3 eV on W)", "program": "dft"}, "notes": ["The remaining notes are on the crystal's structure and ground state.", "The gap in r²SCAN+U may be too narrow, but a U on Mo or W can also open a gap in a crystal that is really a metal.", "The magnetic orders were compared without spin–orbit coupling, which is strong on W, and can change which is lowest.", "r²SCAN+U can choose the wrong magnetic order, or give one to a crystal that really has none.", "A U can give moments to a compound with one d electron that really has none, as it does the metal SrVO₃, and VO₂, whose ions really pair."], "caution": "The crystal's structure or ground state is in some doubt; see the notes after the results.", "structure": {"cell": {"a": 5.788, "b": 5.832, "c": 10.154, "beta": 125.39}, "sites": [["Sr", "4e", 0.2478, 0.0379, 0.7524], ["Y", "2a", 0, 0, 0], ["W", "2d", 0.5, 0, 0.5], ["O", "4e", 0.1936, 0.1873, 0.4655], ["O", "4e", 0.2648, 0.7191, 0.4584], ["O", "4e", 0.3389, 0.0188, 0.2639]], "relaxed_in": "r²SCAN+U (U = 3 eV on W)", "starting_structure": "a calculated one from the Alexandria database"}, "ground_state": {"method": "r²SCAN+U", "program": "dft", "energy_above_hull_meV_per_atom": 14, "magnetic_order": "ferromagnetic", "kind_of_order_is_decided_in_this_method": false}, "notes_on_the_results": {"notes": ["The anisotropy is not settled, since r²SCAN loses the gap that the crystal has in its ground state; and since the spins' response to spin–orbit coupling could not be solved in second variation. The finest k-mesh has 168 points, with a smearing of 0.1 eV.", "The remaining notes are on the crystal's structure and ground state.", "The lowest calculated mixture of competing phases rests on the fitted energy of W, with which that metal's compounds are usually off by 0.1 eV for each of its atoms, and seldom by over 0.3. Alloys and other metal-rich compounds of W are left out in r²SCAN+U, and one of them might lower the mixture.", "The magnetic order is undecided, since the lowest states are too close to rank with confidence.", "The gap depends on the order: in r²SCAN+U and on the same k-points, another state, with opposed spins and no net moment, has a gap that is 0.26 eV wider."]}, "run_times": {"this_calculation": ["r²SCAN single point with force-theorem magnetic anisotropy, stopped by an error (20 atoms, 36 k-points, spin-polarised): 42 s on 16 vCPUs (Intel Xeon).", "r²SCAN single point (20 atoms, 36 k-points, spin-polarised): 92 s on 4 vCPUs (Intel Xeon).", "r²SCAN single point (20 atoms, 168 k-points, spin-polarised): 61 s on 16 vCPUs (Intel Xeon).", "pymatgen, Ewald sums of magnetic dipoles: 2 s on 4 vCPUs (Intel Xeon).", "Together these used 34 vCPU-minutes."]}}